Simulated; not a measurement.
{"formula": "EuCoOS", "space_group": "P6_3mc", "property": "magnetic ground state among collinear orders", "method": {"name": "r²SCAN", "program": "dft", "known_error": "On metals of V to Ni other than oxides and halides in our tests, it told rightly whether a magnet has a net moment or is an antiferromagnet in 82 of 96, made strong magnets' net moments 14% too large on average, and gave moments to 13 of 22 that have no magnetic order. Its competing phases and elements may have used any of our builds. Put on one zero, their energies agreed within 0.13 meV per atom in nine of ten, but about one magnetic run in fifty ended in another state."}, "notes": ["The moments are spins alone, and a site's is that within a sphere whose radius is about 0.4 of its atom's shortest bond.", "The polarisation is averaged over about 0.1 eV.", "r²SCAN can make the volume of a compound of divalent Eu 5% too small.", "r²SCAN can give a metal moments that are too large, or that the real one lacks, and can choose the wrong order."], "caution": "Some of these results are doubtful; see the notes after them.", "values": {"magnetic_order": "ferrimagnetic", "kind_of_order_is_decided_in_this_method": true, "net_moment_μB_per_formula_unit": 4.0, "magnetisation_T": 0.68, "site_moments_μB": {"Eu": 6.42, "Co": -2.12, "O": -0.19, "S": -0.14}, "spin_polarisation_at_fermi_level_percent": 100, "whole_band_gap_of_the_insulating_spin_eV": 2.7, "list_of_orders": [{"order": "the ground state's order (spins opposed in none of the Co–Co pairs at 3.87 Å, none at 5.41 Å, none of the Eu–Eu pairs at 5.85 Å and all of the Co–Eu pairs at 3.44 Å)", "energy_meV_per_magnetic_atom": -103}, {"order": "spins opposed in 2/3 of the Co–Co pairs at 3.87 Å, none at 5.41 Å, 2/3 of the Eu–Eu pairs at 5.85 Å and 2/3 of the Co–Eu pairs at 3.44 Å", "energy_meV_per_magnetic_atom": -54}, {"order": "spins opposed in none of the Co–Co pairs at 3.87 Å, none at 5.41 Å, all of the Eu–Eu pairs at 5.85 Å and half of the Co–Eu pairs at 3.44 Å", "energy_meV_per_magnetic_atom": -52}, {"order": "parallel spins", "energy_meV_per_magnetic_atom": 0}]}, "structure": {"cell": {"a": 3.851, "c": 10.724}, "sites": [["Eu", "2b", "1/3", "2/3", 0], ["Co", "2a", 0, 0, 0.2405], ["O", "2a", 0, 0, 0.0652], ["S", "2b", "1/3", "2/3", 0.3079]], "relaxed_in": "r²SCAN", "starting_structure": "a calculated one from the Open Quantum Materials Database"}, "ground_state": {"method": "r²SCAN", "program": "dft", "energy_above_hull_meV_per_atom": 0}, "notes_on_the_results": {"notes": ["By their coarse meshes of k-points, the list's energies can be several meV off.", "Spins are opposed in all of the Co–Eu pairs at 3.41 Å and in all at 3.56 Å.", "This is the lowest state found from 14 collinear starts. The list's distances and energies, per Eu or Co atom, are from rougher runs with fewer k-points, on the structure relaxed from parallel spins. With the two compared states relaxed and with the full k-points, this state lies 106 meV per Eu or Co atom below parallel spins. The list leaves out further states, from −50 up.", "It is a half-metal, with its gap in the minority spin. r²SCAN puts europium's filled 4f states too high, which often closes a gap, and then makes its magnetic order and spin polarisation unreliable. In that functional the crystal's electrons nearly fill whole bands, so the real one may well be a semiconductor."]}}